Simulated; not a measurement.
{"formula": "RbNiF3", "space_group": "Pm-3m", "property": "orbital make-up of the electronic states", "method": {"name": "r²SCAN+U (U = 2.4 eV on Ni), with Löwdin's projections of the states", "program": "our DFT code", "known_error": "In our tests on eleven compounds of Cr to Ni, VASP's U, which acts on other orbitals than our DFT code's, gave the d states 1 to 9 points more of the valence edge, in one made the lowest empty state another band's, and moved the d states' centre up by up to 0.4 eV and the anion's p down by up to 0.6 in the five where those were compared, while another choice of orbitals often changes a share by 10 to 60% of itself."}, "notes": ["Our DFT code projects the states on free atoms' orbitals, made orthogonal by Löwdin's method, and our own script averages over energy, so counts and shares are approximate.", "A shell's centre is the mean energy of the middle 80% of its filled states, over all its element's atoms, and its marks are the means around their 10% and 90% points. Its count includes its share of the bonds, so a formally empty shell has one too.", "What a shell has below the lowest energy that is counted, as in the 2s bands of N, O and F, is left out, so its count can be short.", "Energies are from the valence-band top, and states are counted down to −12 eV, or −17 for Rb 4p. A shell may have gaps between its marks, so its centre is a mean and needn't be a level. Weight in a distant band can pull a mark far out, and the centre too.", "The U lowers the filled states of the shell that it acts on and raises the empty ones, so these figures depend on its size.", "The shares of the highest filled and the lowest empty state are means over any states that are degenerate with them. Those within 0.3 eV can differ, since a flatter band nearby can outweigh that state.", "The rest of the states lies in shells that aren't named, such as most elements' outer s, or in no orbital, as between the atoms. Most metals' empty p shells aren't projected on, so their neighbours' counts and shares take in part of that weight.", "These states are calculated without spin–orbit coupling, which would split Rb 4p.", "The remaining notes are on the crystal's structure and ground state.", "In our tests on five chlorides and bromides, the gap in r²SCAN with a U was up to 1.5 eV too narrow. We have tested no fluoride, whose gap may be several eV too narrow.", "r²SCAN+U can choose the wrong magnetic order, or give one to a crystal that really has none."], "structure": {"cell": {"a": 4.078}, "sites": [["Rb", "1a", 0, 0, 0], ["Ni", "1b", 0.5, 0.5, 0.5], ["F", "3c", 0, 0.5, 0.5]], "relaxed_in": "r²SCAN+U (U = 2.4 eV on Ni)", "starting_structure": "a calculated one from the Materials Cloud three-dimensional crystals database, as copied in the data set Massive Atomic Diversity"}, "values": {"filled_shells": {"Rb 4p": {"electrons_per_atom": 6.0, "centre_eV": -7.17, "lower_mark_eV": -7.4, "upper_mark_eV": -6.2}, "Ni 3d": {"electrons_per_atom": 8.1, "centre_eV": -1.5, "lower_mark_eV": -4.2, "upper_mark_eV": -0.1}, "F 2p": {"electrons_per_atom": 5.8, "centre_eV": -2.15, "lower_mark_eV": -4.2, "upper_mark_eV": -0.6}}, "shares_within_0.3_eV_of_the_valence_band_top_percent": {"Ni 3d": 72, "F 2p": 27, "the rest": 1}, "shares_within_0.3_eV_of_the_conduction_band_bottom_percent": {"Ni 3d": 88, "F 2p": 6, "the rest": 6}, "shares_of_the_highest_filled_state_percent": {"Ni 3d": 68, "F 2p": 31, "the rest": 1}, "shares_of_the_lowest_empty_state_percent": {"Ni 3d": 88, "F 2p": 2, "the rest": 10}}, "ground_state": {"method": "r²SCAN+U", "program": "our DFT code", "energy_above_hull_meV_per_atom": 0, "magnetic_order": "antiferromagnetic"}, "notes_on_the_results": {"notes": ["The highest energy at which Rb 4p holds most of the states is −6.87 eV, and the next band begins 1.65 eV above that."]}, "run_times": {"this_property": ["Our DFT code, r²SCAN+U single point with density of states (10 atoms, 6×6×6 k-mesh, 12×12×12 k-mesh for the density of states, spin-polarised): 12 s on 16 vCPUs (AMD EPYC)."]}}